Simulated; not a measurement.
{"formula": "Fr2GdF6", "space_group": "P-62m", "property": "optical response and colour of a metal", "method": {"name": "r²SCAN", "program": "dft", "known_error": "In our tests on 21 metals, its reflectance near 633 nm missed the measured one by 4 percentage points in the median, but by 19 to 28 in copper, TiN and AuAl₂, and in an earlier test by 38 in VN."}, "notes": ["The spectrum is that of independent particles, without local fields or spin–orbit coupling. The free electrons' damping isn't calculated, but taken as 0.1 eV. The transitions between bands are smeared by 0.1 eV, and their lifetimes, which would smooth peaks and dips, are left out.", "A reflectance is a flat surface's at normal incidence, and the colour is that of its mirror reflection in daylight. They and ε are means over polarisations. The film is free-standing and has that mean ε, and the sunlight is AM1.5G. The sphere is far smaller than the wavelength, and a value for a range is a mean over photon energy.", "The lowest plasmon is taken as the first energy at which ε₁ rises through zero with an ε₂ under 2, or under 5 if that zero is sharp. The strongest peak of energy loss can lie far higher.", "The remaining notes are on the crystal's structure and ground state.", "Nearly all the compounds of Fr from which the hull is built are copies of like elements' compounds, so a missing competing phase is likelier than usual.", "Without a U, r²SCAN can turn an insulating oxide or halide with moments into a metal.", "r²SCAN can choose the wrong magnetic order in a metal."], "structure": {"cell": {"a": 7.333, "c": 3.798}, "sites": [["Fr", "2c", "1/3", "2/3", 0], ["Gd", "1b", 0, 0, 0.5], ["F", "3f", 0.205, 0, 0], ["F", "3g", 0.6891, 0, 0.5]], "relaxed_in": "r²SCAN", "starting_structure": "a guess, made by putting other elements into another crystal's structure, with its cell estimated from like compounds, by learned potentials and a fit to DFT's volumes"}, "values": {"unscreened_plasma_energy_of_free_electrons_eV": 0.63, "least_unscreened_plasma_energy_over_polarisations_eV": 0.29, "polarisation_of_plasmon_and_onset": "along c", "lowest_plasmon_eV": 0.91, "interband_onset_eV": null, "width_of_clear_window_above_plasmon_eV": 0.12, "reflectance_percent": {"450 nm": 4, "550 nm": 3, "633 nm": 2, "650 nm": 2}, "permittivity_at_633_nm": {"ε1": 1.9, "ε2": 0.11}, "interband_ε2": {"0.5 eV": 7.0, "0.75 eV": 3.3, "1 eV": 1.4, "1.25 eV": 0.99, "1.5 eV": 0.17, "2 eV": 0.1, "3 eV": 0.0, "5 eV": 0.0}, "colour_CIELAB": {"L*": 21, "a*": -1, "b*": -6, "C*": 6}, "sunlight_absorbed_by_an_opaque_piece_percent": 91, "daylight_through_a_10_nm_film_percent": 99, "width_of_hyperbolic_range_eV": 0.0, "absorption_of_a_small_sphere_in_water_um2_per_um3": {"400 to 700 nm": 0.44, "700 to 1350 nm": 5.3}, "mean_interband_ε2_from_800_to_2500_nm": 2.2}, "ground_state": {"method": "r²SCAN", "program": "dft", "energy_above_hull_meV_per_atom": 62, "magnetic_order": "ferromagnetic"}, "notes_on_the_results": {"notes": ["The free electrons' plasma energy is 0.63 eV (0.3 across c and 1.0 along c). The plasmon is given for light polarised along c, where the crystal conducts best. That polarisation's ε₁ first rises through zero at 0.46 eV, but with an ε₂ of 6.5 that is too damped to count as a plasmon. The lowest zero that is sharp, or has little loss, is the plasmon at 0.91 eV. By axis, the lowest plasmons are: 1.08 eV (a zero at 0.64 eV is too damped) across c and 0.91 eV (a zero at 0.46 eV is too damped) along c.", "Up to 8 eV, the mean ε₂ of the transitions between bands has a local peak of 0.15 at 3.4 eV. For light polarised along c, the ε₂ of the transitions between bands is already over 1 at 0.3 eV, the lowest energy that is looked at, so no onset is given. But it falls under 1 higher up. Counting only energies below 5 eV, it stays there longest from 1.29 eV, and that stretch ends at 8.87 eV. It stays under 1 from the plasmon up to 1.03 eV, which is a clear window of 0.12 eV.", "Between 0.5 and 5 eV, a small sphere of it in water absorbs with its most prominent peak at 0.76 eV, where its cross-section for each volume is 19 μm² per μm³ and ε is −2.7 + 1.9i for the polarisation that absorbs most. The sphere's plasmon needs ε₁ near −3.5 and a small ε₂.", "From 0.64 eV to 0.83 eV, ε₁ is negative for one polarisation and positive for another, and that is the widest of several such stretches. But to count as hyperbolic it has to be larger in size than ε₂ in both, and no such range is 0.05 eV wide. Within that stretch it comes nearest at 0.76 eV, where ε is 0.56 + 4.0i across c and −2.7 + 1.9i along c.", "These are the figures of the magnetic order that is given, and can change much with that order. The plasma energy and colour can be far off if the moments are false. Its free electrons move almost only along one direction. Such a metal often opens a gap by a Peierls distortion, which needs a larger cell or less symmetry than the relaxation allows. r²SCAN misplaces the f levels of Gd, so the transitions from or to them are unreliable."]}, "run_times": {"this_property": ["r²SCAN single point with independent-particle optics (9 atoms, 768 k-points, 64 empty bands, k·p interpolation between the k-points, spin-polarised): 37 min on 16 vCPUs (Intel Xeon)."]}}